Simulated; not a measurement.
{"formula": "Mg3CdTe4", "space_group": "P-43m", "property": "Bader charges", "method": {"name": "r²SCAN+rVV10, with Bader's analysis of the density", "program": "our DFT code", "known_error": "In our tests on over 100 crystals, our DFT code's and VASP's mean charges of an element differed by 0.01 e in the median, and by about 0.3 e at most, in perchlorates, where our DFT code's match a calculation with all the electrons."}, "notes": ["A Bader charge is not an oxidation state: in a salt it's usually smaller, and in an alloy it also counts how the atoms share the space.", "Our own script averages the atoms' charges, and gives any maximum of the density on a bond between two like atoms of a non-metal or metalloid to those atoms.", "The values leave out spin–orbit coupling.", "The remaining notes are on the crystal's structure and ground state.", "The gap in r²SCAN+rVV10 is typically 20 to 30% too narrow, by our tests.", "With spin–orbit coupling a gap in r²SCAN+rVV10 is usually too narrow, so it needn't be nearer the real one than the gap without."], "values": {"mean_charges_e": {"Mg": 1.6, "Cd": 0.62, "Te": -1.36}, "mean_basin_volumes_Å3": {"Mg": 7.6, "Cd": 24.5, "Te": 55.5}}, "structure": {"cell": {"a": 6.458}, "sites": [["Mg", "3c", 0, 0.5, 0.5], ["Cd", "1a", 0, 0, 0], ["Te", "4e", 0.253, 0.253, 0.253]], "relaxed_in": "r²SCAN+rVV10", "starting_structure": "a calculated one from the Alexandria database"}, "ground_state": {"method": "r²SCAN+rVV10", "program": "our DFT code", "energy_above_hull_meV_per_atom": 2, "magnetic_order": "none"}, "run_times": {"this_property": ["Our DFT code, r²SCAN+rVV10 single point with Bader charges (8 atoms, 128 k-points): 13 s on 4 vCPUs (AMD EPYC)."]}}